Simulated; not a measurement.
{"material": "amorphous Hf₀.₇Ga₀.₃O₁.₅₉N₀.₁₈ on GaN", "family": "amorphous insulators on GaN and silicon carbide", "design": {"channel": "GaN", "host": "Hf", "guest": "Ga", "share": 0.3, "nitrogen": 0.1}, "what": "one periodic stack of amorphous Hf₀.₇Ga₀.₃O₁.₅₉N₀.₁₈ and GaN(0001), with two interfaces", "formula": "Ga132Hf28H18N128O71", "method": "Quenched from the melt with the learned potential PET-MAD, and partly relaxed in r²SCAN with the channel's inner planes held. The barriers use this stack's line-up, HSE06 edges for the channel, and dielectric-dependent PBE0 edges for the vibrating glass. The channel is two mirrored halves, whose backs are capped with hydrogen and face each other across a gap.", "check_against_measurements": {"summary": "Barriers for holes were compared with 18 photoemission values from three groups, mostly of simple oxides on GaN. A change of insulator within one group's values was 0.63 eV off, against 1.03 eV for predicting no change, but among the metal oxides alone it was hardly better than predicting no change. Barriers for electrons failed the same check (1.6 eV off, no better than no change), and oxynitrides, the interface's own dipole and the other properties are unchecked.", "properties": {"barrier for holes": {"bar": "missed, with an error in a change of 0.63 eV, where 0.5 was allowed and predicting no change gives 1.03", "least_change_taken_as_resolved": "0.65 eV"}}, "failed": {"barrier for electrons": "an error in a change of 1.63 eV, against a bar of 0.50 and 1.60 for predicting no change"}}, "known_limit": "Against 12 measured cases on GaN and SiC, ten of this method's conduction edges were within about 0.8 eV, as often high as low. MgO's was about 3 eV too low, and that of an oxide of Al and Ti 1.5 eV too high. So a change in the barrier for electrons between insulators was no better than predicting none.", "caveats": ["By our own rule, a cell is partly crystallised if its cations' strongest Bragg peak is over half a perfect crystal's. Glassy ones have 0.15 to 0.4 of it, and some lie between.", "The hybrid's gaps of these glasses can miss those of real films by about 2 eV either way. Silica's is 9.9 eV against a measured 8.9 (Afanas'ev and Stesmans, 2000), and MgO's barriers on GaN are 2.3 eV for holes and 0.1 for electrons, against a measured 1.2 and 2.8 (Supardan and colleagues, 2019)."], "against_photoemission": "This very pair wasn't compared. In the check's HfO₂ on GaN, the barrier for holes is 0.31 eV above the median of 2 series of measurements (whose values span 1.3 eV). Nitrogen moves the valence edge, and this design may miss by another amount.", "quench_ps": 13.8, "partly_crystallised": false, "strongest_bragg_peak_of_the_cations": 0.349, "barriers_ev": {"electrons": 1.324, "holes": 0.67}, "r2scan_gap_at_one_k_point_ev": 1.774, "largest_force_left_ev_angstrom": 0.099, "structure_from_learned_potential": {"lattice_angstrom": [[9.567, 5.524, 0.0], [-9.567, 5.524, 0.0], [0.0, 0.0, 44.32]], "sites_fractional": [["Ga", 0.9979, 0.501, 0.6333], ["Ga", 0.1672, 0.8354, 0.6355], ["Ga", 0.9995, 0.9993, 0.6301], ["Ga", 0.1654, 0.3326, 0.6331], ["Ga", 0.3334, 0.6693, 0.6328], ["Ga", 0.3356, 0.1687, 0.6348], ["Ga", 0.5005, 0.5003, 0.6335], ["Ga", 0.67, 0.8377, 0.6324], ["Ga", 0.5029, 0.0028, 0.6318], ["Ga", 0.6734, 0.3324, 0.6305], ["Ga", 0.8329, 0.6657, 0.6321], ["Ga", 0.8331, 0.1687, 0.6357], ["N", 0.1675, 0.6685, 0.6192], ["N", 0.3344, 0.0013, 0.6192], ["N", 0.1684, 0.168, 0.6183], ["N", 0.3353, 0.5025, 0.6192], ["N", 0.5007, 0.8329, 0.6189], ["N", 0.5038, 0.3354, 0.6197], ["N", 0.6654, 0.6678, 0.6189], ["N", 0.8338, 0.0038, 0.6184], ["N", 0.6692, 0.1643, 0.6172], ["N", 0.8352, 0.503, 0.6171], ["N", 0.9997, 0.8313, 0.6183], ["N", 0.9978, 0.3337, 0.6197], ["Ga", 0.1666, 0.6672, 0.575], ["Ga", 0.333, 0.0, 0.575], ["Ga", 0.1676, 0.1674, 0.5744], ["Ga", 0.3337, 0.5005, 0.5747], ["Ga", 0.4999, 0.8331, 0.5745], ["Ga", 0.5001, 0.3332, 0.5749], ["Ga", 0.6664, 0.6667, 0.5746], ["Ga", 0.8331, 0.0012, 0.5744], ["Ga", 0.6676, 0.166, 0.5739], ["Ga", 0.8341, 0.5007, 0.5738], ["Ga", 0.0004, 0.8325, 0.5744], ["Ga", 0.9989, 0.3329, 0.5752], ["N", 0.0, 0.5, 0.56], ["N", 0.1667, 0.8333, 0.56], ["N", 0.0, 0.0, 0.56], ["N", 0.1667, 0.3333, 0.56], ["N", 0.3333, 0.6667, 0.56], ["N", 0.3333, 0.1667, 0.56], ["N", 0.5, 0.5, 0.56], ["N", 0.6667, 0.8333, 0.56], ["N", 0.5, 0.0, 0.56], ["N", 0.6667, 0.3333, 0.56], ["N", 0.8333, 0.6667, 0.56], ["N", 0.8333, 0.1667, 0.56], ["Ga", 0.0, 0.5, 0.5159], ["Ga", 0.1667, 0.8333, 0.5159], ["Ga", 0.0, 0.0, 0.5159], ["Ga", 0.1667, 0.3333, 0.5159], ["Ga", 0.3333, 0.6667, 0.5159], ["Ga", 0.3333, 0.1667, 0.5159], ["Ga", 0.5, 0.5, 0.5159], ["Ga", 0.6667, 0.8333, 0.5159], ["Ga", 0.5, 0.0, 0.5159], ["Ga", 0.6667, 0.3333, 0.5159], ["Ga", 0.8333, 0.6667, 0.5159], ["Ga", 0.8333, 0.1667, 0.5159], ["N", 0.1667, 0.6667, 0.5014], ["N", 0.3333, 1.0, 0.5014], ["N", 0.1667, 0.1667, 0.5014], ["N", 0.3333, 0.5, 0.5014], ["N", 0.5, 0.8333, 0.5014], ["N", 0.5, 0.3333, 0.5014], ["N", 0.6667, 0.6667, 0.5014], ["N", 0.8333, 1.0, 0.5014], ["N", 0.6667, 0.1667, 0.5014], ["N", 0.8333, 0.5, 0.5014], ["N", 0.0, 0.8333, 0.5014], ["N", 1.0, 0.3333, 0.5014], ["Ga", 0.1667, 0.6667, 0.4573], ["Ga", 0.3333, 1.0, 0.4573], ["Ga", 0.1667, 0.1667, 0.4573], ["Ga", 0.3333, 0.5, 0.4573], ["Ga", 0.5, 0.8333, 0.4573], ["Ga", 0.5, 0.3333, 0.4573], ["Ga", 0.6667, 0.6667, 0.4573], ["Ga", 0.8333, 1.0, 0.4573], ["Ga", 0.6667, 0.1667, 0.4573], ["Ga", 0.8333, 0.5, 0.4573], ["Ga", 0.0, 0.8333, 0.4573], ["Ga", 1.0, 0.3333, 0.4573], ["N", 0.0, 0.5, 0.4428], ["N", 0.1667, 0.8333, 0.4428], ["N", 0.0, 0.0, 0.4428], ["N", 0.1667, 0.3333, 0.4428], ["N", 0.3333, 0.6667, 0.4428], ["N", 0.3333, 0.1667, 0.4428], ["N", 0.5, 0.5, 0.4428], ["N", 0.6667, 0.8333, 0.4428], ["N", 0.5, 0.0, 0.4428], ["N", 0.6667, 0.3333, 0.4428], ["N", 0.8333, 0.6667, 0.4428], ["N", 0.8333, 0.1667, 0.4428], ["Ga", 0.0, 0.5, 0.3987], ["Ga", 0.1667, 0.8333, 0.3987], ["Ga", 0.0, 0.0, 0.3987], ["Ga", 0.1667, 0.3333, 0.3987], ["Ga", 0.3333, 0.6667, 0.3987], ["Ga", 0.3333, 0.1667, 0.3987], ["Ga", 0.5, 0.5, 0.3987], ["Ga", 0.6667, 0.8333, 0.3987], ["Ga", 0.5, 0.0, 0.3987], ["Ga", 0.6667, 0.3333, 0.3987], ["Ga", 0.8333, 0.6667, 0.3987], ["Ga", 0.8333, 0.1667, 0.3987], ["N", 0.1667, 0.6667, 0.3842], ["N", 0.3333, 1.0, 0.3842], ["N", 0.1667, 0.1667, 0.3842], ["N", 0.3333, 0.5, 0.3842], ["N", 0.5, 0.8333, 0.3842], ["N", 0.5, 0.3333, 0.3842], ["N", 0.6667, 0.6667, 0.3842], ["N", 0.8333, 1.0, 0.3842], ["N", 0.6667, 0.1667, 0.3842], ["N", 0.8333, 0.5, 0.3842], ["N", 0.0, 0.8333, 0.3842], ["N", 1.0, 0.3333, 0.3842], ["H", 0.3333, 1.0, 0.3612], ["H", 0.1667, 0.1667, 0.3612], ["H", 0.3333, 0.5, 0.3612], ["H", 0.5, 0.8333, 0.3612], ["H", 0.6667, 0.6667, 0.3612], ["H", 0.6667, 0.1667, 0.3612], ["H", 0.8333, 0.5, 0.3612], ["H", 0.0, 0.8333, 0.3612], ["H", 1.0, 0.3333, 0.3612], ["Ga", 0.9994, 0.4979, 0.0003], ["Ga", 0.1657, 0.8305, 0.0001], ["Ga", 0.9975, 0.9948, 0.9976], ["Ga", 0.1676, 0.3291, 0.9999], ["Ga", 0.3316, 0.6635, 0.0011], ["Ga", 0.3281, 0.1577, 0.9999], ["Ga", 0.4985, 0.4951, 0.0029], ["Ga", 0.6647, 0.8259, 0.0003], ["Ga", 0.4997, 0.9959, 0.9986], ["Ga", 0.6683, 0.3313, 0.002], ["Ga", 0.8324, 0.6621, 0.0013], ["Ga", 0.8328, 0.1636, 0.0013], ["N", 0.1659, 0.6646, 0.0145], ["N", 0.3327, 0.9952, 0.0144], ["N", 0.1623, 0.1602, 0.0144], ["N", 0.3304, 0.4966, 0.0151], ["N", 0.4997, 0.8292, 0.0142], ["N", 0.497, 0.3255, 0.0142], ["N", 0.6661, 0.6611, 0.0157], ["N", 0.8317, 0.9949, 0.0136], ["N", 0.6667, 0.1634, 0.0151], ["N", 0.8345, 0.4983, 0.0154], ["N", 0.9989, 0.8309, 0.0141], ["N", 0.0012, 0.3319, 0.0139], ["Ga", 0.1666, 0.6667, 0.0587], ["Ga", 0.3337, 0.9995, 0.0583], ["Ga", 0.1658, 0.1655, 0.0583], ["Ga", 0.3324, 0.4995, 0.059], ["Ga", 0.5003, 0.8334, 0.0584], ["Ga", 0.4993, 0.3316, 0.0587], ["Ga", 0.667, 0.6664, 0.0593], ["Ga", 0.8337, 0.9992, 0.0582], ["Ga", 0.6664, 0.1657, 0.0587], ["Ga", 0.8338, 0.5001, 0.0591], ["Ga", 0.0003, 0.8338, 0.0583], ["Ga", 0.0006, 0.3335, 0.0584], ["N", 0.0, 0.5, 0.073], ["N", 0.1667, 0.8333, 0.073], ["N", 0.0, 0.0, 0.073], ["N", 0.1667, 0.3333, 0.073], ["N", 0.3333, 0.6667, 0.073], ["N", 0.3333, 0.1667, 0.073], ["N", 0.5, 0.5, 0.073], ["N", 0.6667, 0.8333, 0.073], ["N", 0.5, 0.0, 0.073], ["N", 0.6667, 0.3333, 0.073], ["N", 0.8333, 0.6667, 0.073], ["N", 0.8333, 0.1667, 0.073], ["Ga", 0.0, 0.5, 0.1172], ["Ga", 0.1667, 0.8333, 0.1172], ["Ga", 0.0, 0.0, 0.1172], ["Ga", 0.1667, 0.3333, 0.1172], ["Ga", 0.3333, 0.6667, 0.1172], ["Ga", 0.3333, 0.1667, 0.1172], ["Ga", 0.5, 0.5, 0.1172], ["Ga", 0.6667, 0.8333, 0.1172], ["Ga", 0.5, 0.0, 0.1172], ["Ga", 0.6667, 0.3333, 0.1172], ["Ga", 0.8333, 0.6667, 0.1172], ["Ga", 0.8333, 0.1667, 0.1172], ["N", 0.1667, 0.6667, 0.1316], ["N", 0.3333, 1.0, 0.1316], ["N", 0.1667, 0.1667, 0.1316], ["N", 0.3333, 0.5, 0.1316], ["N", 0.5, 0.8333, 0.1316], ["N", 0.5, 0.3333, 0.1316], ["N", 0.6667, 0.6667, 0.1316], ["N", 0.8333, 1.0, 0.1316], ["N", 0.6667, 0.1667, 0.1316], ["N", 0.8333, 0.5, 0.1316], ["N", 0.0, 0.8333, 0.1316], ["N", 1.0, 0.3333, 0.1316], ["Ga", 0.1667, 0.6667, 0.1758], ["Ga", 0.3333, 1.0, 0.1758], ["Ga", 0.1667, 0.1667, 0.1758], ["Ga", 0.3333, 0.5, 0.1758], ["Ga", 0.5, 0.8333, 0.1758], ["Ga", 0.5, 0.3333, 0.1758], ["Ga", 0.6667, 0.6667, 0.1758], ["Ga", 0.8333, 1.0, 0.1758], ["Ga", 0.6667, 0.1667, 0.1758], ["Ga", 0.8333, 0.5, 0.1758], ["Ga", 0.0, 0.8333, 0.1758], ["Ga", 1.0, 0.3333, 0.1758], ["N", 0.0, 0.5, 0.1902], ["N", 0.1667, 0.8333, 0.1902], ["N", 0.0, 0.0, 0.1902], ["N", 0.1667, 0.3333, 0.1902], ["N", 0.3333, 0.6667, 0.1902], ["N", 0.3333, 0.1667, 0.1902], ["N", 0.5, 0.5, 0.1902], ["N", 0.6667, 0.8333, 0.1902], ["N", 0.5, 0.0, 0.1902], ["N", 0.6667, 0.3333, 0.1902], ["N", 0.8333, 0.6667, 0.1902], ["N", 0.8333, 0.1667, 0.1902], ["Ga", 0.0, 0.5, 0.2344], ["Ga", 0.1667, 0.8333, 0.2344], ["Ga", 0.0, 0.0, 0.2344], ["Ga", 0.1667, 0.3333, 0.2344], ["Ga", 0.3333, 0.6667, 0.2344], ["Ga", 0.3333, 0.1667, 0.2344], ["Ga", 0.5, 0.5, 0.2344], ["Ga", 0.6667, 0.8333, 0.2344], ["Ga", 0.5, 0.0, 0.2344], ["Ga", 0.6667, 0.3333, 0.2344], ["Ga", 0.8333, 0.6667, 0.2344], ["Ga", 0.8333, 0.1667, 0.2344], ["N", 0.1667, 0.6667, 0.2488], ["N", 0.3333, 1.0, 0.2488], ["N", 0.1667, 0.1667, 0.2488], ["N", 0.3333, 0.5, 0.2488], ["N", 0.5, 0.8333, 0.2488], ["N", 0.5, 0.3333, 0.2488], ["N", 0.6667, 0.6667, 0.2488], ["N", 0.8333, 1.0, 0.2488], ["N", 0.6667, 0.1667, 0.2488], ["N", 0.8333, 0.5, 0.2488], ["N", 0.0, 0.8333, 0.2488], ["N", 1.0, 0.3333, 0.2488], ["H", 0.3333, 1.0, 0.2719], ["H", 0.1667, 0.1667, 0.2719], ["H", 0.3333, 0.5, 0.2719], ["H", 0.5, 0.8333, 0.2719], ["H", 0.6667, 0.6667, 0.2719], ["H", 0.6667, 0.1667, 0.2719], ["H", 0.8333, 0.5, 0.2719], ["H", 0.0, 0.8333, 0.2719], ["H", 1.0, 0.3333, 0.2719], ["N", 0.326, 0.1721, 0.6771], ["O", 0.1386, 0.7564, 0.8394], ["O", 0.3131, 0.8424, 0.9044], ["O", 0.7879, 0.2896, 0.8532], ["O", 0.3972, 0.8395, 0.8381], ["O", 0.4193, 0.599, 0.8481], ["O", 0.209, 0.1826, 0.7848], ["O", 0.8419, 0.1761, 0.9584], ["O", 0.1289, 0.4868, 0.8464], ["Hf", 0.599, 0.2695, 0.8798], ["Ga", 0.4913, 0.934, 0.9215], ["O", 0.9887, 0.9855, 0.672], ["Hf", 0.0982, 0.0909, 0.8676], ["O", 0.1663, 0.9813, 0.8975], ["O", 0.7054, 0.3471, 0.9606], ["Ga", 0.8238, 0.8076, 0.9397], ["O", 0.8412, 0.3429, 0.7277], ["Hf", 0.2721, 0.9167, 0.8654], ["Hf", 0.2958, 0.4955, 0.7011], ["O", 0.9946, 0.5313, 0.6745], ["N", 0.1643, 0.8435, 0.6779], ["O", 0.4186, 0.3888, 0.7961], ["Ga", 0.8577, 0.6991, 0.8666], ["Hf", 0.9995, 0.4762, 0.7599], ["Ga", 0.6286, 0.8459, 0.7584], ["O", 0.3299, 0.6645, 0.9583], ["N", 0.6879, 0.7645, 0.7875], ["O", 0.3135, 0.9655, 0.7923], ["O", 0.311, 0.8031, 0.7293], ["Hf", 0.3563, 0.3292, 0.9322], ["O", 0.5026, 0.052, 0.7273], ["Ga", 0.1283, 0.8038, 0.7995], ["O", 0.602, 0.3196, 0.712], ["O", 0.0865, 0.3621, 0.7828], ["Hf", 0.8149, 0.6775, 0.766], ["O", 0.8993, 0.5658, 0.7846], ["O", 0.711, 0.5632, 0.73], ["O", 0.6921, 0.6796, 0.8442], ["Hf", 0.6778, 0.1805, 0.704], ["N", 0.9855, 0.9815, 0.9532], ["O", 0.7737, 0.4078, 0.9042], ["O", 0.6385, 0.1091, 0.9024], ["Hf", 0.8118, 0.4858, 0.7011], ["O", 0.5422, 0.0097, 0.6728], ["O", 0.6898, 0.8991, 0.8619], ["Hf", 0.5205, 0.012, 0.8115], ["O", 0.1671, 0.8327, 0.9575], ["O", 0.2979, 0.1463, 0.9579], ["O", 0.6733, 0.5252, 0.7938], ["Hf", 0.9232, 0.2003, 0.8032], ["O", 0.4944, 0.5018, 0.6779], ["Ga", 0.8422, 0.5125, 0.9393], ["O", 0.5349, 0.8, 0.9119], ["O", 0.6586, 0.7809, 0.9592], ["Hf", 0.1616, 0.0117, 0.6962], ["O", 0.4676, 0.2683, 0.9087], ["Hf", 0.997, 0.1845, 0.9317], ["Hf", 0.4857, 0.8649, 0.7052], ["Ga", 0.3491, 0.9632, 0.7513], ["O", 0.2678, 0.2855, 0.8499], ["O", 0.5642, 0.3638, 0.8447], ["O", 0.8634, 0.5498, 0.8498], ["O", 0.519, 0.7087, 0.7251], ["Hf", 0.8069, 0.9026, 0.8247], ["O", 0.1621, 0.5257, 0.9021], ["Hf", 0.1455, 0.6768, 0.7017], ["O", 0.0006, 0.6383, 0.9051], ["O", 0.9345, 0.2823, 0.8995], ["O", 0.173, 0.3561, 0.6735], ["N", 0.1679, 0.5062, 0.7303], ["Hf", 0.2696, 0.3837, 0.7688], ["O", 0.1685, 0.3107, 0.9581], ["Hf", 0.7445, 0.4068, 0.8138], ["O", 0.6913, 0.9887, 0.7263], ["Hf", 0.3739, 0.2123, 0.8194], ["O", 0.8418, 0.3203, 0.7903], ["O", 0.8291, 0.6547, 0.9586], ["O", 0.4611, 0.0878, 0.8548], ["O", 0.2132, 0.0378, 0.8399], ["O", 0.8316, 0.1471, 0.6784], ["Ga", 0.6821, 0.182, 0.9444], ["O", 0.3569, 0.3813, 0.7286], ["Ga", 0.1543, 0.9797, 0.9395], ["O", 0.1788, 0.2528, 0.9031], ["Ga", 0.4774, 0.6458, 0.9414], ["N", 0.9625, 0.1346, 0.8427], ["O", 0.7188, 0.0544, 0.8196], ["Hf", 0.8033, 0.1126, 0.8713], ["N", 0.4265, 0.5214, 0.9056], ["Hf", 0.5411, 0.5843, 0.8107], ["O", 0.7354, 0.3245, 0.6688], ["O", 0.3353, 0.6838, 0.6774], ["Ga", 0.4465, 0.3213, 0.7], ["Hf", 0.2677, 0.6481, 0.8205], ["O", 0.0435, 0.0897, 0.7267], ["O", 0.8137, 0.8267, 0.7282], ["Hf", 0.5824, 0.701, 0.8806], ["Hf", 0.9614, 0.4651, 0.8783], ["O", 0.9461, 0.8792, 0.8508], ["O", 0.2053, 0.9932, 0.7395], ["N", 0.5237, 0.0237, 0.9576], ["O", 0.5534, 0.2094, 0.8013], ["Hf", 0.8667, 0.0103, 0.7027], ["O", 0.982, 0.6251, 0.7295], ["O", 0.9148, 0.042, 0.8985], ["O", 0.1607, 0.6607, 0.7855], ["O", 0.4751, 0.4865, 0.9616], ["O", 0.7636, 0.7177, 0.9015], ["Hf", 0.6665, 0.6767, 0.7004], ["Hf", 0.1701, 0.6698, 0.9311], ["O", 0.0052, 0.5259, 0.9584], ["O", 0.0027, 0.8485, 0.7828], ["O", 0.6838, 0.8408, 0.6752], ["O", 0.909, 0.0324, 0.7843], ["Hf", 0.2604, 0.4402, 0.8753], ["Ga", 0.0726, 0.0293, 0.7644], ["O", 0.5128, 0.9006, 0.7763], ["O", 0.7924, 0.6305, 0.6736], ["O", 0.3654, 0.5805, 0.7905]]}, "structure_after_r2scan": {"lattice_angstrom": [[9.567, 5.524, 0.0], [-9.567, 5.524, 0.0], [0.0, 0.0, 44.32]], "sites_fractional": [["Ga", 0.997, 0.5033, 0.6336], ["Ga", 0.1667, 0.8379, 0.6354], ["Ga", 0.9991, 0.0015, 0.6302], ["Ga", 0.1656, 0.3352, 0.6331], ["Ga", 0.3328, 0.6714, 0.633], ["Ga", 0.3349, 0.1703, 0.6347], ["Ga", 0.4997, 0.5023, 0.6335], ["Ga", 0.6699, 0.8393, 0.6324], ["Ga", 0.5026, 0.0042, 0.6319], ["Ga", 0.6733, 0.3343, 0.6305], ["Ga", 0.8316, 0.667, 0.632], ["Ga", 0.8328, 0.1705, 0.6357], ["N", 0.167, 0.6702, 0.6193], ["N", 0.3348, 0.0035, 0.619], ["N", 0.1679, 0.17, 0.6182], ["N", 0.3352, 0.5048, 0.619], ["N", 0.5006, 0.8347, 0.6189], ["N", 0.5038, 0.3373, 0.6197], ["N", 0.6647, 0.6693, 0.6187], ["N", 0.8336, 0.0056, 0.6183], ["N", 0.6689, 0.1659, 0.6172], ["N", 0.8347, 0.5048, 0.617], ["N", 0.9986, 0.833, 0.6183], ["N", 0.9974, 0.3359, 0.6197], ["Ga", 0.1665, 0.6674, 0.5752], ["Ga", 0.3331, 0.0003, 0.5751], ["Ga", 0.1674, 0.1676, 0.5745], ["Ga", 0.3336, 0.5008, 0.5748], ["Ga", 0.4999, 0.8333, 0.5746], ["Ga", 0.5001, 0.3335, 0.575], ["Ga", 0.6663, 0.6668, 0.5746], ["Ga", 0.8332, 0.0014, 0.5744], ["Ga", 0.6675, 0.166, 0.574], ["Ga", 0.8342, 0.501, 0.5738], ["Ga", 0.0002, 0.8327, 0.5745], ["Ga", 0.9989, 0.3332, 0.5753], ["N", 0.0, 0.5, 0.56], ["N", 0.1667, 0.8333, 0.56], ["N", 0.0, 0.0, 0.56], ["N", 0.1667, 0.3333, 0.56], ["N", 0.3333, 0.6667, 0.56], ["N", 0.3333, 0.1667, 0.56], ["N", 0.5, 0.5, 0.56], ["N", 0.6667, 0.8333, 0.56], ["N", 0.5, 0.0, 0.56], ["N", 0.6667, 0.3333, 0.56], ["N", 0.8333, 0.6667, 0.56], ["N", 0.8333, 0.1667, 0.56], ["Ga", 0.0, 0.5, 0.5159], ["Ga", 0.1667, 0.8333, 0.5159], ["Ga", 0.0, 0.0, 0.5159], ["Ga", 0.1667, 0.3333, 0.5159], ["Ga", 0.3333, 0.6667, 0.5159], ["Ga", 0.3333, 0.1667, 0.5159], ["Ga", 0.5, 0.5, 0.5159], ["Ga", 0.6667, 0.8333, 0.5159], ["Ga", 0.5, 0.0, 0.5159], ["Ga", 0.6667, 0.3333, 0.5159], ["Ga", 0.8333, 0.6667, 0.5159], ["Ga", 0.8333, 0.1667, 0.5159], ["N", 0.1667, 0.6667, 0.5014], ["N", 0.3333, 1.0, 0.5014], ["N", 0.1667, 0.1667, 0.5014], ["N", 0.3333, 0.5, 0.5014], ["N", 0.5, 0.8333, 0.5014], ["N", 0.5, 0.3333, 0.5014], ["N", 0.6667, 0.6667, 0.5014], ["N", 0.8333, 1.0, 0.5014], ["N", 0.6667, 0.1667, 0.5014], ["N", 0.8333, 0.5, 0.5014], ["N", 0.0, 0.8333, 0.5014], ["N", 1.0, 0.3333, 0.5014], ["Ga", 0.1667, 0.6667, 0.4573], ["Ga", 0.3333, 1.0, 0.4573], ["Ga", 0.1667, 0.1667, 0.4573], ["Ga", 0.3333, 0.5, 0.4573], ["Ga", 0.5, 0.8333, 0.4573], ["Ga", 0.5, 0.3333, 0.4573], ["Ga", 0.6667, 0.6667, 0.4573], ["Ga", 0.8333, 1.0, 0.4573], ["Ga", 0.6667, 0.1667, 0.4573], ["Ga", 0.8333, 0.5, 0.4573], ["Ga", 0.0, 0.8333, 0.4573], ["Ga", 1.0, 0.3333, 0.4573], ["N", 0.0, 0.5, 0.4428], ["N", 0.1667, 0.8333, 0.4428], ["N", 0.0, 0.0, 0.4428], ["N", 0.1667, 0.3333, 0.4428], ["N", 0.3333, 0.6667, 0.4428], ["N", 0.3333, 0.1667, 0.4428], ["N", 0.5, 0.5, 0.4428], ["N", 0.6667, 0.8333, 0.4428], ["N", 0.5, 0.0, 0.4428], ["N", 0.6667, 0.3333, 0.4428], ["N", 0.8333, 0.6667, 0.4428], ["N", 0.8333, 0.1667, 0.4428], ["Ga", 0.0, 0.5, 0.3987], ["Ga", 0.1667, 0.8333, 0.3987], ["Ga", 0.0, 0.0, 0.3987], ["Ga", 0.1667, 0.3333, 0.3987], ["Ga", 0.3333, 0.6667, 0.3987], ["Ga", 0.3333, 0.1667, 0.3987], ["Ga", 0.5, 0.5, 0.3987], ["Ga", 0.6667, 0.8333, 0.3987], ["Ga", 0.5, 0.0, 0.3987], ["Ga", 0.6667, 0.3333, 0.3987], ["Ga", 0.8333, 0.6667, 0.3987], ["Ga", 0.8333, 0.1667, 0.3987], ["N", 0.1667, 0.6667, 0.3842], ["N", 0.3333, 1.0, 0.3842], ["N", 0.1667, 0.1667, 0.3842], ["N", 0.3333, 0.5, 0.3842], ["N", 0.5, 0.8333, 0.3842], ["N", 0.5, 0.3333, 0.3842], ["N", 0.6667, 0.6667, 0.3842], ["N", 0.8333, 1.0, 0.3842], ["N", 0.6667, 0.1667, 0.3842], ["N", 0.8333, 0.5, 0.3842], ["N", 0.0, 0.8333, 0.3842], ["N", 1.0, 0.3333, 0.3842], ["H", 0.3333, 1.0, 0.3612], ["H", 0.1667, 0.1667, 0.3612], ["H", 0.3333, 0.5, 0.3612], ["H", 0.5, 0.8333, 0.3612], ["H", 0.6667, 0.6667, 0.3612], ["H", 0.6667, 0.1667, 0.3612], ["H", 0.8333, 0.5, 0.3612], ["H", 0.0, 0.8333, 0.3612], ["H", 1.0, 0.3333, 0.3612], ["Ga", 0.0002, 0.4992, 0.0002], ["Ga", 0.1661, 0.8315, 0.9999], ["Ga", 0.9981, 0.9961, 0.9974], ["Ga", 0.168, 0.3301, 0.9998], ["Ga", 0.3324, 0.6646, 0.0007], ["Ga", 0.3288, 0.1593, 0.9997], ["Ga", 0.4992, 0.4964, 0.0025], ["Ga", 0.6653, 0.8272, 1.0], ["Ga", 0.5006, 0.9979, 0.9983], ["Ga", 0.6693, 0.3328, 0.0017], ["Ga", 0.8328, 0.6631, 0.0009], ["Ga", 0.8333, 0.1651, 0.001], ["N", 0.167, 0.6659, 0.0144], ["N", 0.3331, 0.9965, 0.0142], ["N", 0.1632, 0.1613, 0.0144], ["N", 0.3312, 0.4978, 0.0151], ["N", 0.5005, 0.8305, 0.014], ["N", 0.4978, 0.3269, 0.0141], ["N", 0.6669, 0.6624, 0.0155], ["N", 0.8322, 0.9963, 0.0134], ["N", 0.6676, 0.1651, 0.015], ["N", 0.8353, 0.4998, 0.0154], ["N", 0.9993, 0.8317, 0.014], ["N", 0.0016, 0.3331, 0.014], ["Ga", 0.1668, 0.667, 0.0585], ["Ga", 0.3336, 0.9997, 0.0582], ["Ga", 0.1658, 0.1655, 0.0582], ["Ga", 0.3324, 0.4997, 0.0589], ["Ga", 0.5004, 0.8335, 0.0582], ["Ga", 0.4993, 0.3317, 0.0586], ["Ga", 0.6671, 0.6665, 0.0591], ["Ga", 0.8337, 0.9993, 0.058], ["Ga", 0.6665, 0.1659, 0.0586], ["Ga", 0.8339, 0.5004, 0.059], ["Ga", 0.0002, 0.8338, 0.0582], ["Ga", 0.0006, 0.3336, 0.0583], ["N", 0.0, 0.5, 0.073], ["N", 0.1667, 0.8333, 0.073], ["N", 0.0, 0.0, 0.073], ["N", 0.1667, 0.3333, 0.073], ["N", 0.3333, 0.6667, 0.073], ["N", 0.3333, 0.1667, 0.073], ["N", 0.5, 0.5, 0.073], ["N", 0.6667, 0.8333, 0.073], ["N", 0.5, 0.0, 0.073], ["N", 0.6667, 0.3333, 0.073], ["N", 0.8333, 0.6667, 0.073], ["N", 0.8333, 0.1667, 0.073], ["Ga", 0.0, 0.5, 0.1172], ["Ga", 0.1667, 0.8333, 0.1172], ["Ga", 0.0, 0.0, 0.1172], ["Ga", 0.1667, 0.3333, 0.1172], ["Ga", 0.3333, 0.6667, 0.1172], ["Ga", 0.3333, 0.1667, 0.1172], ["Ga", 0.5, 0.5, 0.1172], ["Ga", 0.6667, 0.8333, 0.1172], ["Ga", 0.5, 0.0, 0.1172], ["Ga", 0.6667, 0.3333, 0.1172], ["Ga", 0.8333, 0.6667, 0.1172], ["Ga", 0.8333, 0.1667, 0.1172], ["N", 0.1667, 0.6667, 0.1316], ["N", 0.3333, 1.0, 0.1316], ["N", 0.1667, 0.1667, 0.1316], ["N", 0.3333, 0.5, 0.1316], ["N", 0.5, 0.8333, 0.1316], ["N", 0.5, 0.3333, 0.1316], ["N", 0.6667, 0.6667, 0.1316], ["N", 0.8333, 1.0, 0.1316], ["N", 0.6667, 0.1667, 0.1316], ["N", 0.8333, 0.5, 0.1316], ["N", 0.0, 0.8333, 0.1316], ["N", 1.0, 0.3333, 0.1316], ["Ga", 0.1667, 0.6667, 0.1758], ["Ga", 0.3333, 1.0, 0.1758], ["Ga", 0.1667, 0.1667, 0.1758], ["Ga", 0.3333, 0.5, 0.1758], ["Ga", 0.5, 0.8333, 0.1758], ["Ga", 0.5, 0.3333, 0.1758], ["Ga", 0.6667, 0.6667, 0.1758], ["Ga", 0.8333, 1.0, 0.1758], ["Ga", 0.6667, 0.1667, 0.1758], ["Ga", 0.8333, 0.5, 0.1758], ["Ga", 0.0, 0.8333, 0.1758], ["Ga", 1.0, 0.3333, 0.1758], ["N", 0.0, 0.5, 0.1902], ["N", 0.1667, 0.8333, 0.1902], ["N", 0.0, 0.0, 0.1902], ["N", 0.1667, 0.3333, 0.1902], ["N", 0.3333, 0.6667, 0.1902], ["N", 0.3333, 0.1667, 0.1902], ["N", 0.5, 0.5, 0.1902], ["N", 0.6667, 0.8333, 0.1902], ["N", 0.5, 0.0, 0.1902], ["N", 0.6667, 0.3333, 0.1902], ["N", 0.8333, 0.6667, 0.1902], ["N", 0.8333, 0.1667, 0.1902], ["Ga", 0.0, 0.5, 0.2344], ["Ga", 0.1667, 0.8333, 0.2344], ["Ga", 0.0, 0.0, 0.2344], ["Ga", 0.1667, 0.3333, 0.2344], ["Ga", 0.3333, 0.6667, 0.2344], ["Ga", 0.3333, 0.1667, 0.2344], ["Ga", 0.5, 0.5, 0.2344], ["Ga", 0.6667, 0.8333, 0.2344], ["Ga", 0.5, 0.0, 0.2344], ["Ga", 0.6667, 0.3333, 0.2344], ["Ga", 0.8333, 0.6667, 0.2344], ["Ga", 0.8333, 0.1667, 0.2344], ["N", 0.1667, 0.6667, 0.2488], ["N", 0.3333, 1.0, 0.2488], ["N", 0.1667, 0.1667, 0.2488], ["N", 0.3333, 0.5, 0.2488], ["N", 0.5, 0.8333, 0.2488], ["N", 0.5, 0.3333, 0.2488], ["N", 0.6667, 0.6667, 0.2488], ["N", 0.8333, 1.0, 0.2488], ["N", 0.6667, 0.1667, 0.2488], ["N", 0.8333, 0.5, 0.2488], ["N", 0.0, 0.8333, 0.2488], ["N", 1.0, 0.3333, 0.2488], ["H", 0.3333, 1.0, 0.2719], ["H", 0.1667, 0.1667, 0.2719], ["H", 0.3333, 0.5, 0.2719], ["H", 0.5, 0.8333, 0.2719], ["H", 0.6667, 0.6667, 0.2719], ["H", 0.6667, 0.1667, 0.2719], ["H", 0.8333, 0.5, 0.2719], ["H", 0.0, 0.8333, 0.2719], ["H", 1.0, 0.3333, 0.2719], ["N", 0.3227, 0.177, 0.6767], ["O", 0.1384, 0.7571, 0.8397], ["O", 0.314, 0.8437, 0.9044], ["O", 0.7902, 0.2919, 0.8532], ["O", 0.3975, 0.8414, 0.8378], ["O", 0.4204, 0.6016, 0.8479], ["O", 0.2086, 0.18, 0.7854], ["O", 0.8439, 0.1786, 0.9583], ["O", 0.1291, 0.486, 0.8452], ["Hf", 0.6009, 0.2711, 0.8796], ["Ga", 0.4923, 0.9353, 0.9216], ["O", 0.9897, 0.9928, 0.672], ["Hf", 0.0994, 0.0926, 0.8674], ["O", 0.1671, 0.9825, 0.8977], ["O", 0.709, 0.3502, 0.9605], ["Ga", 0.8255, 0.8102, 0.9393], ["O", 0.8378, 0.3472, 0.7275], ["Hf", 0.2734, 0.9179, 0.8652], ["Hf", 0.2927, 0.5041, 0.7016], ["O", 0.9912, 0.5406, 0.6741], ["N", 0.1647, 0.8517, 0.6775], ["O", 0.4223, 0.3863, 0.7961], ["Ga", 0.8585, 0.7019, 0.8662], ["Hf", 0.9967, 0.4764, 0.7594], ["Ga", 0.6249, 0.8461, 0.7585], ["O", 0.3313, 0.6663, 0.958], ["N", 0.686, 0.765, 0.787], ["O", 0.3137, 0.9691, 0.7928], ["O", 0.3067, 0.8095, 0.7293], ["Hf", 0.3581, 0.3318, 0.9319], ["O", 0.5021, 0.0573, 0.7276], ["Ga", 0.128, 0.8046, 0.7999], ["O", 0.598, 0.322, 0.7104], ["O", 0.0854, 0.3586, 0.7798], ["Hf", 0.8162, 0.6767, 0.7652], ["O", 0.9012, 0.5677, 0.7849], ["O", 0.7036, 0.5629, 0.7298], ["O", 0.6936, 0.6821, 0.8438], ["Hf", 0.6754, 0.1842, 0.704], ["N", 0.9874, 0.9834, 0.9531], ["O", 0.7754, 0.4073, 0.9044], ["O", 0.6391, 0.1103, 0.9022], ["Hf", 0.8071, 0.489, 0.7009], ["O", 0.5392, 0.0117, 0.6729], ["O", 0.6915, 0.9021, 0.8614], ["Hf", 0.5229, 0.0136, 0.8115], ["O", 0.1683, 0.8341, 0.9575], ["O", 0.2996, 0.1485, 0.9577], ["O", 0.6756, 0.5272, 0.7936], ["Hf", 0.9263, 0.2036, 0.8032], ["O", 0.4929, 0.5057, 0.6775], ["Ga", 0.8465, 0.5161, 0.9389], ["O", 0.5367, 0.8025, 0.9116], ["O", 0.6604, 0.7833, 0.9589], ["Hf", 0.161, 0.017, 0.6963], ["O", 0.4696, 0.2717, 0.9083], ["Hf", 0.999, 0.1872, 0.9316], ["Hf", 0.4814, 0.8689, 0.7057], ["Ga", 0.3484, 0.9691, 0.7516], ["O", 0.2696, 0.2871, 0.8498], ["O", 0.5667, 0.366, 0.8446], ["O", 0.8634, 0.5514, 0.8501], ["O", 0.5137, 0.71, 0.7246], ["Hf", 0.8075, 0.9042, 0.824], ["O", 0.1636, 0.5299, 0.9013], ["Hf", 0.1386, 0.682, 0.7025], ["O", 0.0003, 0.6386, 0.9055], ["O", 0.9376, 0.2854, 0.8996], ["O", 0.1755, 0.3653, 0.6732], ["N", 0.1571, 0.5162, 0.7278], ["Hf", 0.2714, 0.3777, 0.7696], ["O", 0.1694, 0.3123, 0.9582], ["Hf", 0.7459, 0.4082, 0.8135], ["O", 0.6882, 0.9887, 0.7262], ["Hf", 0.3763, 0.2113, 0.8198], ["O", 0.8436, 0.3221, 0.7903], ["O", 0.8314, 0.6573, 0.9584], ["O", 0.4623, 0.0903, 0.8544], ["O", 0.2139, 0.0382, 0.8402], ["O", 0.8287, 0.1478, 0.6782], ["Ga", 0.6843, 0.1853, 0.9438], ["O", 0.3539, 0.3866, 0.7287], ["Ga", 0.1558, 0.9816, 0.9395], ["O", 0.1807, 0.2555, 0.9031], ["Ga", 0.4793, 0.6477, 0.9409], ["N", 0.964, 0.1369, 0.8428], ["O", 0.7206, 0.0552, 0.8186], ["Hf", 0.8063, 0.1144, 0.8714], ["N", 0.4265, 0.5235, 0.9054], ["Hf", 0.5421, 0.5832, 0.8105], ["O", 0.7369, 0.3278, 0.6685], ["O", 0.3348, 0.6902, 0.6771], ["Ga", 0.4432, 0.3277, 0.6995], ["Hf", 0.2702, 0.6497, 0.8198], ["O", 0.0407, 0.0934, 0.7273], ["O", 0.814, 0.8284, 0.7277], ["Hf", 0.5837, 0.7041, 0.8801], ["Hf", 0.9636, 0.4673, 0.8779], ["O", 0.9476, 0.8818, 0.8504], ["O", 0.2046, 0.9987, 0.7396], ["N", 0.5267, 0.0265, 0.9575], ["O", 0.5565, 0.2106, 0.8011], ["Hf", 0.8654, 0.0133, 0.7028], ["O", 0.9736, 0.6307, 0.7298], ["O", 0.9154, 0.0432, 0.8987], ["O", 0.1622, 0.6631, 0.7854], ["O", 0.4767, 0.4884, 0.9615], ["O", 0.7648, 0.7204, 0.9012], ["Hf", 0.6636, 0.6797, 0.7005], ["Hf", 0.1724, 0.6717, 0.9308], ["O", 0.0078, 0.5279, 0.9585], ["O", 0.0019, 0.8485, 0.7828], ["O", 0.685, 0.843, 0.6748], ["O", 0.9098, 0.034, 0.7844], ["Hf", 0.2617, 0.442, 0.8747], ["Ga", 0.0704, 0.0293, 0.7646], ["O", 0.5085, 0.8999, 0.7762], ["O", 0.7878, 0.6326, 0.6732], ["O", 0.364, 0.5761, 0.7905]]}, "definitions": "The barrier for holes is the channel's valence edge less the insulator's, and that for electrons is the insulator's conduction edge less the channel's. By our own rule, the glass's valence edge passes over one filled level for every 20 anions, which in oxides usually puts it 0.2 to 0.7 eV under the highest, and with nitrogen can put it further. Its conduction edge passes over up to as many empty levels that are spread over fewer than ten atoms.", "run_times": ["r²SCAN and HSE06 on the channel's crystal (4 atoms): 11 s on 16 vCPUs (Intel Xeon).", "melt, quench and vibrations of the glass with PET-MAD, 6 runs (102 atoms): 1,981 to 2,552 s each on 4 vCPUs (AMD EPYC).", "r²SCAN relaxation of the glass in the DFT code, 6 runs (102 atoms): 230 to 634 s each on 16 vCPUs (AMD EPYC, Intel Xeon).", "levels of the glass in the DFT code, once with HSE06 and twice with dielectric-dependent PBE0, 6 runs (102 atoms): 392 to 996 s each on 16 vCPUs (AMD EPYC, Intel Xeon).", "melt and quench of the insulator on the channel with PET-MAD, 10 runs (287 atoms): 788 to 1,872 s each on 16 vCPUs (AMD EPYC, Intel Xeon).", "r²SCAN relaxation of the stack in the DFT code, 10 runs (377 atoms): 470 to 1,149 s each on 16 vCPUs (AMD EPYC, Intel Xeon)."]}